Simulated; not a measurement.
{"formula": "BaSr2F8", "space_group": "Cm", "property": "relaxed structure and formation energy", "method": {"name": "r²SCAN", "program": "dft", "known_error": "On oxides and halides in our tests, it missed measured formation enthalpies by 0.07 eV per atom and volumes by 1% on average. Its competing phases and elements may have used any of our builds. Put on one zero, their energies agreed within 0.13 meV per atom in nine of ten, but about one magnetic run in fifty ended in another state."}, "notes": ["DFT took every step of the relaxation. No distortion of lower symmetry was looked for, except any that an order of spins or orbitals brings, so the crystal may be unstable against one.", "The hull is built from a list of measured and predicted phases of these elements, in the same method. Most of those were relaxed by a learned potential and then loosely by DFT, which in a few left the potential's cell as it was.", "A label such as F1 counts that element's sites, in the structure's order.", "The formation energy is relative to bcc Ba, fcc Sr (ferromagnetic in r²SCAN, unlike the real metal; the moments lower that metal by about 8 meV per Sr atom) and F₂ molecules.", "Our list of phases has no other structure of this formula, so none was compared.", "Where the moments lie on non-metals, the gap in r²SCAN can be far narrower than a hybrid functional's.", "r²SCAN can choose the wrong magnetic order, or give one to a crystal that really has none."], "caution": "Some of these results are doubtful; see the notes after them.", "structure": {"cell": {"a": 7.484, "b": 11.057, "c": 4.269, "beta": 95.5}, "sites": [["Ba", "2a", 0, 0, 0], ["Sr", "4b", 0.0413, 0.316, 0.4927], ["F", "2a", 0.4524, 0, 0.1429], ["F", "2a", 0.6298, 0, 0.838], ["F", "4b", 0.0985, 0.2299, 0.0045], ["F", "4b", 0.2333, 0.0885, 0.5423], ["F", "4b", 0.3563, 0.3666, 0.479]], "relaxed_in": "r²SCAN", "before_relaxation": {"source": "a calculated one from the Alexandria database", "space_group": "Cm", "cell": {"a": 7.626, "b": 11.228, "c": 4.33, "beta": 95.07}, "sites": [["Ba", "2a", 0, 0, 0], ["Sr", "4b", 0.0398, 0.3168, 0.4934], ["F", "2a", 0.4624, 0, 0.1476], ["F", "2a", 0.6359, 0, 0.8298], ["F", "4b", 0.0886, 0.2307, 0.0027], ["F", "4b", 0.2319, 0.0905, 0.542], ["F", "4b", 0.3536, 0.3648, 0.4763]]}}, "values": {"formation_energy_eV_per_atom": -3.391, "energy_above_hull_meV_per_atom": 71, "cohesive_energy_eV_per_atom": 4.54, "band_gap_eV": 1.33, "gap_is_direct": false, "least_direct_gap_eV": 1.36, "density_g_per_cm3": 4.39, "volume_Å3_per_atom": 15.98, "magnetic_order": "ferromagnetic", "kind_of_order_is_decided_in_this_method": false, "net_moment_μB_per_formula_unit": 2.0, "dimensions_of_bonding": 3, "is_polar": true, "nearest_neighbours_Å": {"F–F": 1.95, "Sr–F": 2.37, "Ba–F": 2.65}, "neighbours": {"Ba": "12 F (11 at 2.65 to 2.93 and 1 at 3.38 Å) [distorted BaF₁₂ cuboctahedron]", "Sr": "8 F (7 at 2.37 to 2.57 and 1 at 2.89 Å)", "F1": "1 F at 1.95 Å, 2 Sr at 2.57 Å and 1 Ba at 3.38 Å", "F2": "1 F at 1.95 Å, 2 Sr at 2.56 Å and 1 Ba at 2.79 Å", "F3": "2 Sr at 2.37 and 2.38 Å (128° apart) and 1 Ba at 2.65 Å", "F4": "1 F at 1.96 Å, 2 Sr at 2.56 and 2.89 Å and 2 Ba at 2.91 and 2.93 Å", "F5": "2 Sr at 2.43 and 2.45 Å (111° apart) and 2 Ba at 2.80 and 2.82 Å"}, "lowest_mixture_of_other_formulas": [{"formula": "SrF2", "space_group": "Fm-3m", "share_of_atoms": 0.545, "formation_energy_eV_per_atom": -4.24, "structure_is_from": "the Materials Project"}, {"formula": "BaF2", "space_group": "Fm-3m", "share_of_atoms": 0.273, "formation_energy_eV_per_atom": -4.183, "structure_is_from": "the Materials Project"}, {"formula": "F2", "space_group": "C2/c", "share_of_atoms": 0.182, "formation_energy_eV_per_atom": -0.048, "structure_is_from": "the Materials Project"}], "energy_above_that_mixture_meV_per_atom": 71}, "notes_on_the_results": {"notes": ["The lowest orders that were compared lie within 1 meV per magnetic atom of each other, so in this method the crystal would order only below about 10 K, if at all, unless other pairs of spins couple more strongly.", "Through its 12 F, Ba shares faces with 2 Ba and 4 Sr, edges with 4 Sr, and corners with 4 Sr. Through its 8 F, Sr shares faces with 2 Ba, edges with 2 Ba and 3 Sr, and corners with 2 Ba and 2 Sr.", "Started from a learned potential's guess instead, DFT relaxes the crystal into another form, which isn't clearly lower.", "The magnetic order is undecided, since the lowest states are too close to rank with confidence.", "The band gap is indirect, from a point near k = (0.47, 0, 0.02) to the zone-boundary point k = (0, 1, 0). Both edges of the gap belong to the minority spin. The least direct gap within one spin lies at a point near k = (0.22, 1, 0.03). Here k is in the reciprocal axes of the conventional cell."]}, "run_times": {"relaxation_and_ground_state": ["The learned potential PET-MAD, first guess at the structure, which DFT may not use (11 atoms): 16 s on 4 vCPUs (AMD EPYC).", "r²SCAN single point, 12 runs: from 9 s (11 atoms, 36 k-points, light settings) to 22 s (22 atoms, 20 k-points, spin-polarised, light settings) on 4 vCPUs (AMD EPYC), summing to 2.9 min.", "r²SCAN single point, 4 runs (spin-polarised): from 8 s (22 atoms, 24 k-points, light settings) to 29 s (22 atoms, 120 k-points) on 16 vCPUs (AMD EPYC), summing to 67 s.", "r²SCAN relaxation, 5 runs (11 atoms): from 10 s (36 k-points, spin-polarised, 6 steps) to 18 s (120 k-points, 8 steps) on 16 vCPUs (AMD EPYC), summing to 62 s.", "r²SCAN single point, 10 runs (spin-polarised, light settings): from 22 s to 44 s (both of those: 22 atoms, 20 k-points) on 4 vCPUs (AMD EPYC), summing to 4.9 min.", "r²SCAN single point with band energies, 3 runs (11 atoms, 240 k-points, spin-polarised): from 14 s (bands at 10 k-points) to 26 s (bands at 119 k-points) on 16 vCPUs (AMD EPYC), summing to 56 s.", "Together these used 82 vCPU-minutes."]}}